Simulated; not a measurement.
{"material": "amorphous SiO₂/largely crystalline HfO₂ with an oxide layer of 75% Sr and 25% Mo", "family": "dipole layers between amorphous silica and largely crystalline hafnia", "design": {"dopant": "Sr", "codopant": "Mo", "share": 25}, "added_cations_1e14_per_cm2": {"Mo": 1.81, "Sr": 5.44}, "method": "Learned potentials made this structure. NEP89 quenched the two films, and PET-MAD relaxed them, and then, with every mass set to 25 u, melted the middle of the stack at 5000 K, held it at 3200 K for 4.5 ps, cooled it to 1400 K in 9 ps and then to 100 K, and relaxed it. r²SCAN at 500 eV (PAW, Γ point, dipole correction) then relaxed it for up to 12 steps, towards 0.12 eV/Å. Atoms tagged 0 stayed where the potentials put them, and those tagged 2 moved as one body. The undoped stacks' and crystalline oxides' values were calculated beforehand in the DFT code, with the same PAW files. A threshold shift is the vacuum step of a blank, which is the same stack with a layer of HfO₂, less this stack's.", "check_against_measurements": "This method missed its check: for six elements, differences between mean shifts were 0.32 V off, where 0.25 was allowed and predicting no change gives 0.44. That supports a large change's direction, and not its size. The other quantities are unchecked. No measured shift was compared for Mo. Measured with Sr alone, in other stacks: the most negative of five caps of unknown dose (Kirsch et al., Applied Physics Letters, 2008), whose shifts were 0.25 to 0.6 V in size (Sivasubramani et al., VLSI Symposium 2007).", "limits": "There is no silicon channel, gate metal or fixed charge, and the layer was put at the interface by hand. The potentials have no explicit long-range electrostatics. PET-MAD's energies favour large dipoles more than r²SCAN's do, so it probably exaggerates differences between layers. The slab's free faces can set its gap. The melt's height is fixed by an assumed volume for each oxide, which the added thickness mostly repeats.", "note": "This is one small glass. Its step scatters from glass to glass by 0.6 to 1.2 V, depending on the layer, so only the mean of many is a prediction. A state's shares are as the DFT code divides it among the atoms, and another division would give other shares.", "zero_of_the_shifts": "The blank only adds HfO₂ to HfO₂, which should shift nothing, yet its vacuum step lies 0.26 ± 0.05 V from that of the stack with no layer, for an unknown cause. So the zero of these shifts is unsure by about that much, and those from the blank were mostly more negative than the measured ones.", "threshold_shift_of_all_cells_V": {"mean": -0.851, "standard_error": 0.081, "cells": 127, "mean_from_the_stack_with_no_layer": -0.588}, "r2SCAN": {"vacuum_step_hafnia_less_silica_eV": -1.877, "slab_gap_eV": 1.155, "highest_filled_state_shares": {"Si": 0.04, "O": 0.96, "Hf": 0.0, "Sr": 0.0, "Mo": 0.0}, "lowest_empty_state_shares": {"Si": 0.01, "O": 0.36, "Hf": 0.04, "Sr": 0.0, "Mo": 0.59}, "threshold_shift_V": 0.504, "largest_force_left_eV_per_angstrom": 0.072, "dopants": {"Mo": {"effective_coordination_number": 4.37, "oxygen_bond_angstrom": 1.821, "share_of_its_oxygens_on_Si": 0.3, "share_of_its_oxygens_on_Hf": 0.5}, "Sr": {"effective_coordination_number": 5.41, "oxygen_bond_angstrom": 2.554, "share_of_its_oxygens_on_Si": 0.64, "share_of_its_oxygens_on_Hf": 0.32}}, "Si_O_Si_bridges": 43, "oxygens_on_one_Si": 11, "O_O_bonds": 0}, "structure_from_the_learned_potentials": {"cell_angstrom": [10.5, 10.5, 29.0], "elements": "Si Si Si O Si O Si O O O O Si Si Si Si O O Si O Si Si O O Si O Si O O Si O O Si O Si O Si Si O Si Si Si O O O O O O O O Si O O O O Si O O O O O O O O O O O O O O O O O O Hf Hf O O O O O O O O O Hf O O O O O O O O Hf O O O Hf O Hf O O Hf O Hf Hf Hf O O O Hf O O Hf Hf O O Hf O O Hf Hf O O O Hf Hf O O Hf Hf O Hf O O O O Hf Hf O O Hf O O Sr O Sr O O O O O Sr Sr Mo O O Sr Mo O O O O Sr", "tags": "10111100011101110101110110100110100001000111000001010100100100000101011121111211211122212221211122121122112222222211222211212111121121211212122111111111111111111111", "positions_angstrom": [[3.405, 4.894, 10.663], [4.583, 10.281, 5.936], [6.919, 7.015, 10.726], [1.113, 6.978, 13.145], [8.671, 8.33, 14.481], [7.277, 3.587, 9.871], [7.96, 3.932, 8.322], [3.571, 0.845, 5.178], [2.392, 4.998, 7.44], [2.962, 1.444, 12.335], [5.795, 6.858, 9.5], [8.63, 4.744, 11.164], [2.43, 1.911, 5.695], [2.734, 7.02, 12.841], [5.712, 2.946, 10.042], [2.978, 0.925, 9.776], [4.439, 0.126, 7.539], [2.32, 1.967, 10.928], [9.932, 1.533, 7.194], [9.591, 1.657, 11.054], [10.273, 6.924, 12.242], [8.202, 7.616, 9.95], [4.771, 2.489, 8.717], [3.904, 0.886, 13.631], [4.886, 4.252, 10.604], [3.667, 1.329, 8.341], [3.085, 6.057, 9.566], [2.744, 3.464, 5.267], [8.448, 7.494, 6.493], [2.99, 1.848, 16.685], [6.26, 8.038, 11.763], [3.612, 7.319, 6.223], [3.153, 5.623, 12.08], [7.721, 10.218, 5.755], [0.664, 5.128, 5.574], [2.115, 6.365, 8.272], [6.062, 6.389, 7.962], [9.22, 0.658, 12.232], [2.249, 4.91, 5.815], [8.604, 1.15, 8.048], [9.87, 1.815, 5.591], [2.453, 3.527, 10.581], [4.897, 10.245, 13.083], [9.103, 5.334, 9.722], [9.361, 3.34, 5.253], [0.924, 1.578, 5.126], [7.606, 2.42, 7.863], [9.434, 7.773, 7.771], [8.337, 8.736, 5.452], [9.664, 6.987, 9.321], [4.711, 6.505, 7.101], [5.828, 1.678, 11.008], [7.852, 10.403, 7.367], [9.399, 8.076, 13.088], [9.651, 4.77, 5.997], [9.295, 4.494, 7.569], [0.628, 6.396, 8.78], [6.132, 10.405, 5.409], [3.072, 6.178, 5.167], [9.106, 3.174, 11.447], [4.128, 8.732, 5.637], [7.008, 7.414, 7.187], [8.808, 6.131, 5.662], [6.715, 4.896, 7.951], [2.352, 7.602, 7.233], [4.795, 1.896, 14.494], [8.712, 0.802, 5.011], [2.641, 0.16, 14.508], [2.51, 1.845, 7.322], [9.041, 1.098, 9.608], [7.258, 5.603, 11.522], [0.754, 1.553, 10.968], [8.6, 1.718, 23.915], [2.773, 7.133, 19.777], [8.203, 0.049, 20.002], [9.655, 9.055, 15.63], [2.004, 9.162, 19.738], [8.569, 3.469, 21.961], [0.568, 1.812, 15.045], [4.127, 3.845, 18.169], [0.915, 8.704, 23.989], [9.08, 10.125, 18.09], [4.398, 5.146, 20.35], [1.545, 6.902, 18.248], [4.724, 5.206, 22.445], [8.603, 8.71, 23.925], [8.567, 10.457, 21.969], [0.978, 4.436, 16.77], [5.844, 3.46, 22.149], [3.354, 1.711, 23.927], [8.572, 6.968, 21.96], [4.484, 1.827, 20.371], [0.599, 6.962, 22.16], [3.161, 3.406, 19.854], [4.22, 7.003, 18.343], [9.682, 5.36, 20.3], [3.355, 8.701, 23.915], [7.313, 6.959, 23.542], [9.654, 3.527, 18.402], [9.98, 5.214, 22.446], [7.028, 3.988, 18.043], [5.681, 5.478, 16.439], [7.308, 3.464, 23.541], [3.32, 6.94, 21.967], [8.351, 7.014, 19.776], [3.554, 0.089, 19.871], [9.98, 8.709, 22.458], [3.314, 10.463, 21.97], [3.315, 3.45, 21.962], [3.353, 5.197, 23.921], [9.98, 1.712, 22.454], [0.913, 1.712, 23.984], [0.91, 5.212, 23.979], [7.311, 10.461, 23.549], [5.576, 8.576, 18.578], [7.109, 5.346, 20.143], [0.592, 3.462, 22.163], [2.064, 10.458, 23.559], [6.164, 8.707, 23.973], [0.593, 10.459, 22.175], [8.17, 3.612, 19.735], [5.563, 5.279, 18.668], [6.159, 5.21, 23.971], [8.111, 1.346, 16.053], [8.6, 5.218, 23.912], [10.098, 3.059, 16.437], [7.663, 5.652, 16.542], [6.741, 9.505, 16.961], [4.706, 10.356, 18.261], [2.063, 6.954, 23.552], [0.359, 5.316, 18.53], [4.447, 8.649, 20.309], [4.723, 1.711, 22.451], [9.694, 8.791, 20.254], [6.161, 1.717, 23.974], [7.322, 1.767, 19.678], [7.613, 9.587, 14.486], [4.731, 8.705, 22.449], [0.594, 0.021, 19.024], [5.839, 10.461, 22.165], [9.921, 1.198, 20.226], [2.064, 3.458, 23.55], [5.845, 6.956, 22.15], [1.885, 4.986, 19.873], [4.666, 9.518, 10.766], [2.078, 1.424, 19.48], [0.88, 9.893, 12.582], [8.626, 4.155, 15.711], [7.888, 7.058, 15.074], [7.093, 8.837, 19.865], [9.17, 6.363, 17.96], [2.96, 8.385, 12.019], [3.113, 5.733, 16.285], [5.557, 8.055, 14.005], [1.762, 0.823, 16.099], [6.829, 6.957, 18.212], [10.483, 7.571, 10.784], [5.47, 2.148, 16.939], [8.29, 10.15, 16.419], [0.338, 1.356, 17.414], [9.653, 5.457, 12.273], [3.459, 6.966, 14.284], [1.678, 9.872, 17.141], [6.978, 1.195, 13.074]]}, "structure_after_r2SCAN": {"cell_angstrom": [10.5, 10.5, 29.0], "elements": "Si Si Si O Si O Si O O O O Si Si Si Si O O Si O Si Si O O Si O Si O O Si O O Si O Si O Si Si O Si Si Si O O O O O O O O Si O O O O Si O O O O O O O O O O O O O O O O O O Hf Hf O O O O O O O O O Hf O O O O O O O O Hf O O O Hf O Hf O O Hf O Hf Hf Hf O O O Hf O O Hf Hf O O Hf O O Hf Hf O O O Hf Hf O O Hf Hf O Hf O O O O Hf Hf O O Hf O O Sr O Sr O O O O O Sr Sr Mo O O Sr Mo O O O O Sr", "tags": "10111100011101110101110110100110100001000111000001010100100100000101011121111211211122212221211122121122112222222211222211212111121121211212122111111111111111111111", "positions_angstrom": [[3.399, 4.918, 10.627], [4.583, 10.281, 5.936], [6.896, 7.02, 10.726], [1.104, 7.01, 13.055], [8.58, 8.449, 14.336], [7.267, 3.59, 9.868], [7.96, 3.932, 8.322], [3.571, 0.845, 5.178], [2.392, 4.998, 7.44], [2.93, 1.576, 12.27], [5.792, 6.855, 9.496], [8.6, 4.754, 11.159], [2.43, 1.911, 5.695], [2.717, 7.087, 12.708], [5.703, 2.958, 10.028], [2.952, 0.953, 9.765], [4.439, 0.126, 7.539], [2.277, 2.036, 10.866], [9.932, 1.533, 7.194], [9.557, 1.681, 11.053], [10.244, 6.952, 12.196], [8.194, 7.594, 9.956], [4.771, 2.489, 8.717], [3.807, 0.976, 13.562], [4.873, 4.259, 10.591], [3.667, 1.329, 8.341], [3.106, 6.091, 9.546], [2.744, 3.464, 5.267], [8.448, 7.494, 6.493], [2.716, 2.119, 16.468], [6.242, 8.04, 11.767], [3.612, 7.319, 6.223], [3.15, 5.648, 12.047], [7.721, 10.218, 5.755], [0.664, 5.128, 5.574], [2.115, 6.365, 8.272], [6.062, 6.389, 7.962], [9.198, 0.669, 12.218], [2.249, 4.91, 5.815], [8.604, 1.15, 8.048], [9.87, 1.815, 5.591], [2.408, 3.591, 10.499], [4.8, 10.322, 13.054], [9.101, 5.324, 9.719], [9.361, 3.34, 5.253], [0.924, 1.578, 5.126], [7.606, 2.42, 7.863], [9.434, 7.773, 7.771], [8.337, 8.736, 5.452], [9.655, 6.979, 9.3], [4.711, 6.505, 7.101], [5.806, 1.685, 10.985], [7.852, 10.403, 7.367], [9.408, 8.143, 13.017], [9.651, 4.77, 5.997], [9.295, 4.494, 7.569], [0.628, 6.384, 8.781], [6.132, 10.405, 5.409], [3.072, 6.178, 5.167], [9.055, 3.187, 11.48], [4.128, 8.732, 5.637], [7.008, 7.414, 7.187], [8.808, 6.131, 5.662], [6.715, 4.896, 7.951], [2.352, 7.602, 7.233], [4.679, 1.994, 14.43], [8.712, 0.802, 5.011], [2.483, 0.296, 14.389], [2.51, 1.845, 7.322], [9.013, 1.105, 9.613], [7.231, 5.6, 11.516], [0.715, 1.609, 10.914], [8.24, 1.959, 23.658], [2.454, 7.379, 19.519], [7.862, 0.304, 19.75], [9.459, 9.194, 15.545], [1.67, 9.406, 19.515], [8.21, 3.71, 21.704], [0.393, 2.1, 14.807], [3.833, 4.095, 17.922], [0.556, 8.945, 23.732], [8.753, 10.348, 17.86], [4.061, 5.399, 20.096], [1.21, 7.144, 18.029], [4.365, 5.447, 22.188], [8.244, 8.952, 23.668], [8.207, 10.699, 21.712], [0.674, 4.67, 16.528], [5.484, 3.701, 21.892], [2.994, 1.952, 23.67], [8.213, 7.21, 21.702], [4.151, 2.06, 20.11], [0.24, 7.204, 21.903], [2.841, 3.641, 19.59], [3.897, 7.239, 18.084], [9.351, 5.588, 20.049], [2.996, 8.943, 23.658], [6.954, 7.201, 23.284], [9.341, 3.753, 18.133], [9.62, 5.456, 22.189], [6.724, 4.229, 17.802], [5.421, 5.756, 16.19], [6.949, 3.705, 23.284], [2.961, 7.181, 21.71], [8.027, 7.263, 19.527], [3.23, 0.319, 19.611], [9.62, 8.95, 22.201], [2.955, 10.704, 21.713], [2.956, 3.692, 21.704], [2.994, 5.438, 23.664], [9.621, 1.953, 22.196], [0.554, 1.954, 23.726], [0.551, 5.453, 23.722], [6.952, 10.703, 23.292], [5.257, 8.806, 18.312], [6.784, 5.57, 19.905], [0.232, 3.703, 21.906], [1.705, 10.699, 23.302], [5.805, 8.948, 23.716], [0.234, 10.7, 21.918], [7.867, 3.848, 19.48], [5.256, 5.533, 18.429], [5.799, 5.452, 23.714], [7.863, 1.494, 15.768], [8.241, 5.46, 23.655], [9.83, 3.273, 16.17], [7.396, 5.799, 16.328], [6.435, 9.69, 16.641], [4.413, 10.597, 18.015], [1.704, 7.195, 23.295], [0.042, 5.539, 18.276], [4.117, 8.888, 20.046], [4.364, 1.952, 22.194], [9.332, 9.002, 20.021], [5.802, 1.958, 23.717], [6.984, 2.012, 19.391], [7.522, 9.703, 14.26], [4.372, 8.947, 22.192], [0.291, 0.28, 18.758], [5.48, 10.702, 21.908], [9.577, 1.446, 19.977], [1.704, 3.699, 23.293], [5.486, 7.197, 21.893], [1.545, 5.18, 19.614], [4.751, 9.607, 10.737], [1.753, 1.678, 19.23], [0.86, 9.841, 12.302], [8.307, 4.295, 15.446], [7.743, 7.2, 14.89], [6.751, 9.103, 19.602], [8.854, 6.586, 17.723], [2.919, 8.417, 11.83], [2.854, 5.846, 16.042], [5.471, 8.16, 14.003], [1.526, 1.064, 15.863], [6.52, 7.197, 17.989], [10.471, 7.604, 10.742], [5.228, 2.313, 16.818], [8.025, 10.306, 16.183], [0.009, 1.564, 17.139], [9.622, 5.491, 12.261], [3.393, 7.128, 14.163], [1.434, 10.155, 16.986], [6.93, 1.37, 13.058]]}, "run_times": ["melt and quench of 2 cells with the learned potential PET-MAD, 64 runs (164 atoms): 2,013 to 4,847 s each on 4 vCPUs (AMD EPYC, Intel Xeon).", "r²SCAN relaxation, 128 runs (164 atoms): 104 to 1,006 s each on 16 vCPUs (AMD EPYC, Intel Xeon).", "HSE06 single point, 4 runs (164 atoms): 482 to 941 s each on 16 vCPUs (AMD EPYC, Intel Xeon)."]}